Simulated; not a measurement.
{"formula": "CaLa5Zn4", "space_group": "P4/mmm", "property": "orbital make-up of the electronic states", "method": {"name": "r²SCAN, with Löwdin's projections of the states", "program": "our DFT code", "known_error": "In our tests on 61 crystals, our DFT code and VASP agreed within 0.05 eV on a centre and 1 point on a share nine times in ten, but another choice of orbitals often changes a share by 10 to 60% of itself, and typically moves a centre by 0.1 eV, or by 0.3 for an early metal's d and 0.7 for a metal's p."}, "notes": ["Our DFT code projects the states on free atoms' orbitals, made orthogonal by Löwdin's method, and our own script averages over energy, so counts and shares are approximate.", "A shell's centre is the mean energy of the middle 80% of its filled states, over all its element's atoms, and its marks are the means around their 10% and 90% points. Its count includes its share of the bonds, so a formally empty shell has one too.", "In our tests against measurement (in arXiv:1505.05245 and arXiv:2007.11150), r²SCAN put the d states of Zn and Cd 1.6 to 3.2 eV too high.", "Energies are from the Fermi level, and states are counted down to −12 eV, or −17 for La 5d and Zn 3d. A shell may have gaps between its marks, so its centre is a mean and needn't be a level. Weight in a distant band can pull a mark far out, and the centre too.", "Densities of states are of both spins, and are converged to about 5%, except beside narrow peaks and in dips. Those at the Fermi level are averaged over about 0.1 eV, so beside a steep edge they take in its tail.", "The rest of the states lies in shells that aren't named, such as most elements' outer s, or in no orbital, as between the atoms. Most metals' empty p shells aren't projected on, so their neighbours' counts and shares take in part of that weight.", "The empty d shell of Ca is projected on for the shares, and not for the counts.", "The d shells of Ca and La are wide enough to take in part of the neighbours' states, so their weight in the filled states and at the Fermi level can be too high.", "The f shell of La is empty in the free atom, so its count is mixed in from other states, and its weight in the filled states and at the Fermi level depends much on the projection."], "caution": "The crystal's structure or ground state is in some doubt; see the notes after the results.", "values": {"filled_shells": {"La 5d": {"electrons_per_atom": 2.7, "centre_eV": -1.39, "lower_mark_eV": -4.1, "upper_mark_eV": -0.2}, "La 4f": {"electrons_per_atom": 0.1, "centre_eV": -0.88, "lower_mark_eV": -3.7, "upper_mark_eV": -0.1}, "Zn 3d": {"electrons_per_atom": 9.9, "centre_eV": -7.15, "lower_mark_eV": -7.2, "upper_mark_eV": -7.1}}, "states_at_the_fermi_level_per_eV_per_atom": 0.89, "mean_states_per_eV_per_atom_in_ranges_from_the_fermi_level": {"−1.5 to 0 eV": 0.88, "−0.3 to 0 eV": 0.97, "0 to 0.3 eV": 0.89, "0 to 1.5 eV": 1.24}, "shares_at_the_fermi_level_percent": {"La 5d": 74, "La 4f": 6, "Ca 3d": 4, "Zn 3d": 1, "the rest": 15}, "states_at_the_fermi_level_per_eV_per_atom_of_its_element": {"Ca 3d": 0.35, "La 5d": 1.31, "La 4f": 0.11, "Zn 3d": 0.018}}, "structure": {"cell": {"a": 3.793, "c": 20.417}, "sites": [["Ca", "1a", 0, 0, 0], ["La", "1d", 0.5, 0.5, 0.5], ["La", "2h", 0.5, 0.5, 0.143], ["La", "2h", 0.5, 0.5, 0.3183], ["Zn", "2g", 0, 0, 0.2269], ["Zn", "2g", 0, 0, 0.409]], "relaxed_in": "r²SCAN", "starting_structure": "a calculated one from the Alexandria database"}, "ground_state": {"method": "r²SCAN", "program": "our DFT code", "energy_above_hull_meV_per_atom": 18, "magnetic_order": "ferrimagnetic"}, "notes_on_the_results": {"notes": ["Within 1.5 eV of the Fermi level the density of states, per eV and atom and averaged over about 0.1 eV, is highest (1.99) at the upper end of that range. Within 1.5 eV of the Fermi level it is lowest (0.58) at the lower end of that range.", "The remaining notes are on the crystal's structure and ground state.", "DFT often gives a metal weak moments that the real one lacks, so this one's may not be real."]}, "run_times": {"this_property": ["Our DFT code, r²SCAN single point with density of states, 8 runs (10 atoms, 1,156-point k-mesh for the density of states, spin-polarised): from 2.1 min (243 k-points) to 6.2 min (588 k-points) on 16 vCPUs (AMD EPYC), summing to 31 min.", "Of these, the runs added for the analysis of the shells (methods run: r²SCAN) used 3.9 vCPU-hours.", "Of these, the runs added for the analysis of the Fermi level (methods run: r²SCAN) used 4.3 vCPU-hours.", "A calculation may also rest on runs that weren't added for it."]}}